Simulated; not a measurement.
{"material": "amorphous Zr₅₁Mo₄₉", "family": "amorphous metals", "design": {"base": "Zr", "second": "Mo", "second_percent": 49, "third": null, "third_percent": 0, "fourth": null, "fourth_percent": 0}, "nominal_atomic_percent": {"Mo": 49.0, "Zr": 51.0}, "method": "One cell of this glass, which learned potentials quenched from the melt and DFT then relaxed. One cell's values scatter about the glass's. So fast a quench leaves more disorder than a real glass has, and the composition may really crystallise or unmix. VASP then calculated the cells in r²SCAN at one k-point, without spin. A cell counts as relaxed if no force is over 0.15 eV/Å. For the moduli, our DFT code relaxed the atoms of this cell further, to a tolerance of 0.01 eV/Å, in r²SCAN at one k-point, at VASP's volume and with spin treated as in VASP. No atom moved by more than 0.06 Å. Our DFT code then relaxed the atoms again under each of six strains, at ±1%. A cell gives no moduli if an atom then moves by over 0.15 Å. One k-point is coarse for a metal, so a finer mesh could move the moduli either way. The moduli are Voigt's averages, an upper bound. Neighbours are counted within the mean of their solid-angle shells, and their means are over the atoms. The mean bond length averages each kind of bond's median. The formation energy is from the elements' crystals and molecules, whose runs had their own cutoff and k-meshes, with no correction.", "check_against_measurements": {"summary": "Against measurements on amorphous metals, this method's mean error, and its root-mean-square error in a change, were: density 3% high and 9% (31 cases); Young's modulus 9% low and 17% (58 cases, and 2 with no value). Over amorphous materials of all sorts, they were 1% high and 2% for 50 bond lengths, and 1% high and 13% for 53 coordination numbers. No formation energy or thermal conductivity was compared. Magnetisations were compared almost only for alloys rich in Fe, Co and Ni. The spins start parallel, so a dilute alloy can keep a moment here and really be no ferromagnet, as Co₄₅Y₅₅ did, with 0.12 T. Moduli for which DFT relaxed the atoms under strain, as here, weren't compared with measurements. In those that were, a learned potential proposed how the atoms shift, which relaxes them less fully, and so gives stiffer values. So this record's method is probably further below measured moduli, on average, than that comparison shows.", "properties": {"density": {"bar": "missed, with an error in a change of 9%, against a bar of 5.5% and 80% for predicting no change", "least_change_taken_as_resolved": "10%"}, "Young's modulus": {"bar": "unchecked", "least_change_taken_as_resolved": "22%"}}}, "atoms_in_the_cell": {"Mo": 49, "Zr": 51}, "density_g_per_cm3": 7.967, "youngs_modulus_gpa": 62.392, "mean_coordination": 12.76, "mean_bond_length_angstrom": 3.051, "formation_energy_ev_per_atom": 0.158, "bulk_modulus_gpa": 135.141, "shear_modulus_gpa": 21.922, "failures": [], "structure_from_the_learned_potential": {"cubic_cell_side_angstrom": 12.506, "positions_angstrom": {"Mo": [[7.47, 4.614, 10.28], [3.13, 4.59, 5.627], [2.821, 5.197, 3.242], [9.026, 8.807, 7.391], [2.821, 7.904, 10.082], [8.507, 12.461, 2.907], [0.603, 9.664, 7.02], [0.148, 3.935, 11.951], [11.445, 6.389, 12.303], [5.08, 11.935, 9.283], [11.202, 1.864, 10.786], [5.204, 9.43, 4.438], [10.601, 7.784, 9.995], [3.539, 8.629, 12.373], [0.515, 10.218, 4.062], [5.652, 4.721, 3.67], [4.622, 3.905, 1.343], [11.031, 9.422, 5.592], [11.778, 1.613, 5.652], [8.526, 2.386, 10.084], [5.118, 9.289, 10.07], [9.315, 9.51, 2.588], [3.298, 0.226, 1.267], [2.975, 1.137, 9.306], [9.653, 0.019, 9.897], [9.472, 6.812, 1.545], [6.681, 10.294, 2.474], [6.941, 0.463, 10.899], [7.164, 7.635, 6.217], [10.941, 11.71, 1.829], [0.927, 2.965, 9.494], [11.796, 1.779, 0.802], [10.822, 11.887, 4.194], [0.637, 8.484, 11.991], [0.625, 9.158, 9.572], [7.606, 4.994, 5.328], [5.48, 11.068, 11.975], [6.368, 2.938, 12.072], [2.94, 9.459, 5.793], [4.278, 10.203, 1.549], [8.909, 4.876, 3.157], [1.984, 7.346, 7.551], [8.653, 6.627, 11.161], [4.295, 1.075, 11.549], [2.967, 10.392, 8.221], [10.847, 9.992, 8.775], [4.324, 12.387, 6.853], [7.131, 7.669, 9.211], [8.052, 3.357, 7.646]], "Zr": [[1.974, 3.035, 1.487], [1.224, 12.069, 5.959], [7.206, 2.726, 2.823], [0.809, 0.651, 3.102], [8.324, 11.178, 0.296], [9.922, 7.168, 4.67], [1.279, 10.726, 1.254], [4.721, 7.049, 1.827], [0.856, 6.875, 4.981], [0.409, 4.479, 7.329], [11.941, 8.342, 2.32], [2.65, 10.957, 11.005], [8.302, 10.248, 4.996], [2.487, 8.421, 2.969], [10.096, 8.919, 12.428], [5.469, 2.527, 9.185], [9.683, 4.11, 0.182], [7.003, 5.354, 0.87], [11.544, 11.371, 11.498], [11.669, 7.235, 7.544], [3.201, 3.703, 11.297], [11.959, 5.129, 2.297], [0.445, 12.362, 8.908], [6.081, 10.17, 7.191], [5.943, 0.562, 1.451], [4.565, 7.777, 7.863], [7.249, 7.465, 3.336], [8.976, 5.969, 7.827], [1.32, 1.071, 11.77], [6.022, 5.282, 7.606], [10.651, 4.629, 9.812], [3.343, 11.497, 3.849], [3.85, 2.145, 3.762], [10.71, 2.167, 7.973], [0.827, 6.026, 10.112], [5.14, 6.247, 10.892], [10.538, 4.307, 5.522], [10.415, 11.812, 6.929], [4.464, 6.821, 5.064], [7.515, 0.47, 7.839], [7.99, 10.223, 9.92], [2.003, 6.128, 0.574], [6.236, 12.431, 4.611], [5.643, 2.665, 6.049], [10.503, 2.257, 2.999], [6.881, 8.466, 0.122], [8.957, 1.332, 0.288], [2.43, 2.157, 6.769], [0.875, 3.44, 4.425], [3.205, 4.769, 8.468], [8.799, 1.711, 5.338]]}}, "structure_relaxed_by_dft": {"cubic_cell_side_angstrom": 12.493, "positions_angstrom": {"Mo": [[7.477, 4.573, 10.298], [3.169, 4.55, 5.609], [2.862, 5.242, 3.183], [9.112, 8.785, 7.41], [2.829, 7.846, 10.064], [8.522, 12.452, 2.891], [0.755, 9.569, 7.06], [0.159, 3.917, 11.945], [11.487, 6.428, 12.232], [5.018, 11.918, 9.263], [11.181, 1.818, 10.783], [5.25, 9.438, 4.492], [10.591, 7.66, 9.966], [3.527, 8.632, 12.397], [0.572, 10.191, 4.065], [5.623, 4.755, 3.624], [4.609, 3.92, 1.247], [11.111, 9.458, 5.599], [11.782, 1.762, 5.547], [8.548, 2.36, 10.104], [5.097, 9.257, 10.065], [9.293, 9.474, 2.507], [3.197, 0.259, 1.315], [2.957, 1.121, 9.239], [9.675, 12.438, 9.967], [9.442, 6.833, 1.538], [6.628, 10.218, 2.492], [6.937, 0.447, 10.919], [7.14, 7.631, 6.191], [10.923, 11.7, 1.853], [0.927, 2.884, 9.41], [11.779, 1.767, 0.793], [10.785, 11.878, 4.248], [0.642, 8.46, 12.067], [0.642, 9.101, 9.607], [7.577, 5.022, 5.313], [5.472, 11.064, 11.946], [6.305, 2.906, 12.046], [3.039, 9.454, 5.74], [4.216, 10.277, 1.578], [8.901, 4.893, 3.111], [2.036, 7.315, 7.551], [8.61, 6.615, 11.163], [4.261, 1.058, 11.583], [3.011, 10.395, 8.171], [10.88, 9.956, 8.784], [4.305, 12.335, 6.792], [7.148, 7.676, 9.235], [8.042, 3.334, 7.679]], "Zr": [[1.979, 3.059, 1.459], [0.941, 11.98, 6.056], [7.145, 2.75, 2.787], [0.782, 0.76, 3.207], [8.275, 11.158, 0.292], [9.955, 7.153, 4.691], [1.246, 10.784, 1.33], [4.776, 7.173, 1.857], [0.845, 6.94, 4.99], [0.425, 4.46, 7.273], [11.938, 8.385, 2.307], [2.63, 10.914, 11.022], [8.302, 10.195, 4.943], [2.517, 8.42, 2.994], [10.076, 8.95, 12.343], [5.457, 2.521, 9.229], [9.707, 4.157, 0.159], [6.972, 5.367, 0.842], [11.609, 11.3, 11.549], [11.673, 7.183, 7.55], [3.148, 3.689, 11.203], [11.933, 5.215, 2.233], [0.422, 12.253, 8.983], [6.262, 10.213, 7.223], [5.925, 0.529, 1.439], [4.637, 7.838, 7.787], [7.248, 7.423, 3.325], [8.95, 5.968, 7.777], [1.314, 1.062, 11.745], [6.004, 5.267, 7.636], [10.669, 4.582, 9.703], [3.277, 11.599, 3.961], [3.872, 2.225, 3.686], [10.747, 2.03, 7.966], [0.871, 5.921, 10.093], [5.139, 6.225, 10.883], [10.493, 4.273, 5.596], [10.114, 11.734, 7.001], [4.488, 6.788, 5.054], [7.456, 0.516, 7.879], [8.001, 10.213, 9.905], [2.116, 6.11, 0.56], [6.21, 12.41, 4.551], [5.572, 2.585, 6.12], [10.483, 2.345, 2.998], [6.89, 8.459, 0.121], [8.912, 1.376, 0.384], [2.318, 2.089, 6.595], [0.839, 3.662, 4.304], [3.214, 4.742, 8.373], [8.753, 1.677, 5.339]]}}, "run_times": ["tight r²SCAN relaxation in our DFT code, 6 runs (100 atoms): 36 to 220 s each on 16 vCPUs (AMD EPYC, Intel Xeon).", "r²SCAN relaxations in our DFT code at a strain of each sign, 21 runs (100 atoms): 84 to 334 s each on 16 vCPUs (AMD EPYC, Intel Xeon)."]}